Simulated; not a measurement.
{"formula": "LaCO", "space_group": "C2/m", "property": "dielectric response", "method": {"name": "r²SCAN perturbation theory, at 0 K", "program": "dft", "known_error": "In our tests against measurements, in r²SCAN, electronic permittivities of main-group and closed-shell compounds were typically 4% too high (65 crystals), and static ones under 20 were 4% off (85, mostly measured at room temperature)."}, "notes": ["The indices and the reflectance, at normal incidence, hold well below the gap and above the vibrations, and the polarisability is by Clausius and Mossotti's relation. A single permittivity is a mean over directions, and the single index and the reflectance follow from the mean electronic permittivity. The principal indices are listed lowest first, and the birefringence is their spread.", "Tensors have x along a and y in the plane of a and b, and a Born tensor is that of the atom at its site's listed position, with a row for each direction of the field.", "The listed frequencies are harmonic, at Γ and transverse, with each degenerate set given once. Stability away from Γ wasn't calculated.", "The remaining notes are on the crystal's structure and ground state.", "The gap in r²SCAN is typically 20 to 30% too narrow, by our tests."], "caution": "Some of these results are doubtful; see the notes after them.", "structure": {"cell": {"a": 7.087, "b": 4.003, "c": 7.351, "beta": 95.47}, "sites": [["La", "4i", 0.184, 0, 0.2077], ["C", "4i", 0.4594, 0, 0.5718], ["O", "4i", 0.1524, 0, 0.8794]], "relaxed_in": "r²SCAN", "starting_structure": "a calculated one from the Materials Project"}, "values": {"static_permittivity": 14.3, "electronic_permittivity": 4.34, "ionic_permittivity": 9.92, "refractive_index": 2.08, "principal_refractive_indices": [2.028, 2.053, 2.165], "birefringence": 0.136, "reflectance_below_the_gap": 0.123, "electronic_polarisability_Å3_per_formula_unit": 6.53, "static_permittivity_tensor": [[14.8, 0, -0.7], [0, 14.8, 0], [-0.7, 0, 13.2]], "electronic_permittivity_tensor": [[4.32, 0, -0.2], [0, 4.11, 0], [-0.2, 0, 4.58]], "born_charges_e": [{"site": "La", "mean": 3.99, "tensor": [[4.04, 0, -0.08], [0, 3.96, 0], [0.01, 0, 3.96]]}, {"site": "C", "mean": -1.25, "tensor": [[-1.22, 0, -0.01], [0, -1.24, 0], [0.03, 0, -1.3]]}, {"site": "O", "mean": -2.74, "tensor": [[-2.82, 0, 0.09], [0, -2.73, 0], [-0.04, 0, -2.67]]}], "infrared_active_frequencies_cm-1": [224, 225, 244, 302, 310, 431], "permittivity_that_each_adds": [2.48, 2.48, 2.26, 1.07, 1.19, 0.43], "other_optical_frequencies_cm-1": [89, 102, 177, 206, 270, 352, 363, 385, 1921], "highest_polar_longitudinal_frequency_cm-1": 526}, "ground_state": {"method": "r²SCAN", "program": "dft", "energy_above_hull_meV_per_atom": 34, "magnetic_order": "none"}, "notes_on_the_results": {"notes": ["The k-mesh may be coarse for the vibrations. It wasn't refined further, since a small error in their forces would change the static permittivity by under 4%.", "Of the 9.92 that the ions add to the mean permittivity, 2.48 comes from the vibration at 224 cm⁻¹ (kinetic energy 81% C and 12% La), 2.48 from that at 225 cm⁻¹ (79% C and 13% La) and 2.26 from that at 244 cm⁻¹ (77% C and 13% La). The polar vibrations' mean frequency, weighted by what each adds and taken over inverse squares, is 247 cm⁻¹.", "The lowest optical vibration's kinetic energy is 90% La, and the highest one's 100% C.", "The structure's symmetry forbids piezoelectricity."]}, "run_times": {"this_property": ["r²SCAN DFPT Γ-point phonons, permittivity and Born charges with their ground state (6 atoms, 96 k-points, further k-points of its own for the field's response): 13 s on 16 vCPUs (AMD EPYC)."]}}